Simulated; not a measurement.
{"step": "Si–O + H₂S → Si–SH + H–O", "site": "one of the stack's own Si–O bonds", "place": "0.4 Å into the amorphous InGaZnO₄ from interface 1, amorphous InGaZnO₄ under amorphous SiO₂", "stack": "amorphous SiO₂ on amorphous InGaZnO₄", "series": ["the reactions of one bond (at Si147–O176, one of the stack's own Si–O bonds) in a stack of amorphous SiO₂ on amorphous InGaZnO₄, by the reagent"], "model": "The clean cell has 245 atoms and is 11.0 × 11.0 Å in the plane. It repeats 14 Å of amorphous InGaZnO₄ and 12 Å of amorphous SiO₂, with no vacuum. The periodic stack has 14 Å of amorphous InGaZnO₄ and 12 Å of amorphous SiO₂, with two abrupt interfaces and no hydrogen. Both glasses were melted and quenched together, with walls to keep their cations from mixing, on the learned potential NEP89, and then annealed on the learned potential PET-MAD, while a restraint kept the layers from polarising along the normal. This one was chosen from 8 that r²SCAN relaxed, by their energies, gaps, built-in fields and odd coordinations. r²SCAN aged it by keeping whichever of 644 local disturbances lowered it, and relaxed its atoms and its period at a fixed area. The disorder of so small a cell leaves a built-in field of about 0.6 V/nm in the amorphous SiO₂, in r²SCAN. It is one model of many possible local structures.", "method": "Plane-wave PAW DFT in our DFT code, with waves that fade out about a cutoff of 510 eV and end at 561, the one k-point (¼, ¼, ¼) and 0.01 eV of Gaussian smearing. A model of springs sketched routes for this step, with its possible partners and the sides from which they meet. A learned potential followed those, and proposed 2 routes. The meta-GGA r²SCAN took a single point at each one's top, and relaxed the ends of each, with all atoms free in a fixed lattice. It ran a climbing-image nudged elastic band of five inner images on 2 of them, and the one with about the lowest top is given, with a preference for the named bonds and for low ends. The screened hybrid HSE06 then relaxed that route's ends and band again. The values in the double range-separated hybrid HISS are single points on HSE06's structures. The values in r²SCAN+rVV10 and the GGA RPBE are single points on r²SCAN's structures. The periodic images of each stage's fitted dipole are removed by this study's own model of layered dielectrics. Every functional's start, top and end were solved with a search for lower electronic states. This is one step at one site of one model, and another mechanism can be lower. The energies have no vibrations, tunnelling or temperature.", "known_errors": "Against 10 measured activation energies of H₂'s reaction with dangling bonds and of the H's loss, with zero-point terms, HSE06 was 0.35 eV off on average (16% of their size). That missed our marks, but beat predicting no change between like cases. The others' mean misses were: HISS 0.36 eV (17%), r²SCAN 0.39 eV (18%). At the Si and Ge of a channel, its barriers counted from H₂ in the gas were on average 0.33 eV too low (21%), and its energies to free an H atom 0.48 eV too high (18%). Some of the measured barriers count from H₂ dissolved in the oxide, which could move that first error by 0.1 eV (6%) either way. Those are all in Si, SiGe, SiC or SiO₂, and no other material's, passivant's or step's energy was checked. In 162 cases drawn at random, a wider search from another seed found a top over 0.1 eV lower in r²SCAN for 11, by up to 1.05 eV (65% of its barrier). In 124 cases, VASP's r²SCAN barrier on the same structures differed by 0.01 eV on average (0.9%).", "conventions": "The reaction energy is the end's less the start's. Each is this route's own local minimum, with the reactants or the products side by side, and their lowest form can lie well under it. Atoms keep their numbers in the clean stack, but for added ones and the site's own H, which follow those, and z runs across the layers. Each near atom is given in one periodic image, so a bond may cross the cell's edge. An IAO charge is an atom's charge in our DFT code's intrinsic atomic orbitals.", "bonds_in_HSE06": {"broken": ["Si147–O176", "S246–H248"], "formed": ["Si147–S246", "O176–H248"]}, "barrier_eV": {"HSE06": 3.56, "HISS": 3.92, "r²SCAN": 3.62, "r²SCAN+rVV10": 3.63, "RPBE": 3.15}, "reverse_barrier_eV": {"HSE06": 2.18, "HISS": 2.43, "r²SCAN": 2.17, "r²SCAN+rVV10": 2.21, "RPBE": 1.75}, "reaction_energy_eV": {"HSE06": 1.39, "HISS": 1.48, "r²SCAN": 1.45, "r²SCAN+rVV10": 1.42, "RPBE": 1.4}, "eV over the neutral site alone and H₂S in the gas": {"start": {"HSE06": 1.2, "HISS": 1.0, "r²SCAN": 0.81, "r²SCAN+rVV10": 0.4, "RPBE": 2.2}, "top": {"HSE06": 4.76, "HISS": 4.92, "r²SCAN": 4.43, "r²SCAN+rVV10": 4.03, "RPBE": 5.35}, "end": {"HSE06": 2.58, "HISS": 2.49, "r²SCAN": 2.26, "r²SCAN+rVV10": 1.81, "RPBE": 3.6}}, "agreement_of_the_functionals": {"spread_of_the_barrier": "0.77 eV, or 22% of HSE06's barrier", "all_give_the_reaction_energy_one_sign": true}, "paths": {"HSE06": {"distance_along_it_angstrom": [0.0, 2.08, 4.07, 6.55, 9.1, 11.3, 13.37], "uncorrected_energy_eV": [0.0, 0.08, -0.03, 0.55, 3.56, 1.58, 1.39], "lengths_angstrom": {"Si147–O176": [1.67, 1.66, 1.66, 1.66, 1.73, 1.87, 3.12], "Si147–S246": [4.2, 4.19, 4.07, 3.58, 2.21, 2.19, 2.16], "O176–H248": [5.96, 4.43, 4.21, 3.5, 1.38, 0.98, 0.96], "S246–H248": [1.33, 1.34, 1.33, 1.33, 1.74, 3.57, 4.2]}}, "r²SCAN": {"distance_along_it_angstrom": [0.0, 2.03, 4.0, 6.53, 9.07, 11.31, 13.65], "uncorrected_energy_eV": [0.0, 0.09, 0.0, 0.61, 3.62, 1.65, 1.44], "lengths_angstrom": {"Si147–O176": [1.67, 1.67, 1.67, 1.66, 1.74, 1.9, 3.11], "Si147–S246": [4.2, 4.13, 4.06, 3.59, 2.21, 2.21, 2.18], "O176–H248": [5.97, 4.25, 4.29, 3.51, 1.39, 0.99, 0.97], "S246–H248": [1.33, 1.34, 1.34, 1.33, 1.78, 3.64, 4.18]}}}, "hydrogen's_vibrations_in_r²SCAN": {"moving_atoms_with_all_others_held": ["H248"], "harmonic_modes_per_cm": {"start": [335, 909, 2713], "top": ["1428i", 1107, 1540], "end": [421, 1010, 3626]}, "zero_point_energy_to_add_eV": {"barrier": {"H": -0.081, "D": -0.057}, "reverse_barrier": {"H": -0.149, "D": -0.106}, "reaction_energy": {"H": 0.068, "D": 0.048}}}, "rates": {"about": "Estimates as (kT/h) exp(−barrier/kT), with any zero-point term above, and with no entropy or tunnelling. They are for atoms that already lie as at that end, so the supply of a reactant isn't in them. A barrier under 0.15 eV has none, nor has a path with no top between its ends, or an end that is held or that lies over a dip. The isotope ratio is from the harmonic partition functions of the modes above. An error of 0.1 eV is a factor of 18 at 125 °C, and of 6 at 400 °C.", "forward at 125 °C": {"log10_per_second": {"HSE06": -31.1, "HISS": -35.7, "r²SCAN": -31.9, "r²SCAN+rVV10": -32.0, "RPBE": -25.9}, "spread_in_decades": 9.8, "rate_over_that_with_D_for_every_moving_H": 2.5}, "forward at 400 °C": {"log10_per_second": {"HSE06": -12.9, "HISS": -15.6, "r²SCAN": -13.3, "r²SCAN+rVV10": -13.4, "RPBE": -9.8}, "spread_in_decades": 5.8, "rate_over_that_with_D_for_every_moving_H": 1.9}, "reverse at 125 °C": {"log10_per_second": {"HSE06": -12.8, "HISS": -16.0, "r²SCAN": -12.7, "r²SCAN+rVV10": -13.2, "RPBE": -7.3}, "spread_in_decades": 8.7, "rate_over_that_with_D_for_every_moving_H": 4.2}, "reverse at 400 °C": {"log10_per_second": {"HSE06": -2.1, "HISS": -3.9, "r²SCAN": -2.0, "r²SCAN+rVV10": -2.3, "RPBE": 1.2}, "spread_in_decades": 5.1, "rate_over_that_with_D_for_every_moving_H": 2.6}}, "electrons_in_HSE06": {"gap of amorphous InGaZnO₄, eV": 2.62, "start": {"iao_charges": {"S246": -0.16, "H247": 0.09, "H248": 0.11, "Si147": 1.74, "O176": -0.86}, "localised orbitals over the valence edge of amorphous InGaZnO₄": [{"eV": 1.55, "spin": "both", "filling": 1.0, "largest_shares": {"S246": 0.7}}]}, "top": {"iao_charges": {"S246": -0.1, "H247": 0.11, "H248": 0.27, "Si147": 1.54, "O176": -0.8}, "localised orbitals over the valence edge of amorphous InGaZnO₄": [{"eV": 0.2, "spin": "both", "filling": 1.0, "largest_shares": {"S246": 0.31, "O66": 0.12, "O176": 0.1, "O241": 0.1}}, {"eV": 0.73, "spin": "both", "filling": 1.0, "largest_shares": {"S246": 0.4, "O66": 0.17, "O135": 0.07, "O241": 0.07}}]}, "end": {"iao_charges": {"S246": -0.25, "H247": 0.11, "H248": 0.38, "Si147": 1.5, "O176": -0.76}, "localised orbitals over the valence edge of amorphous InGaZnO₄": [{"eV": 1.12, "spin": "both", "filling": 1.0, "largest_shares": {"S246": 0.63}}]}}, "ends_in_HSE06": {"start": [{"atom": "S246", "bonds_angstrom": {"H248": 1.332, "H247": 1.335}, "bond_angles_degrees": [92.4]}, {"atom": "H247", "bonds_angstrom": {"S246": 1.335}}, {"atom": "H248", "bonds_angstrom": {"S246": 1.332}}, {"atom": "Si147", "bonds_angstrom": {"O135": 1.609, "O66": 1.629, "O223": 1.652, "O176": 1.667}, "bond_angles_degrees": [105.6, 107.2, 108.8, 109.5, 110.5, 114.9]}, {"atom": "O176", "bonds_angstrom": {"Si147": 1.667, "Ga11": 2.034, "In30": 2.197}, "bond_angles_degrees": [109.8, 122.1, 126.7]}], "end": [{"atom": "S246", "bonds_angstrom": {"H247": 1.337, "Si147": 2.161}, "bond_angles_degrees": [101.3]}, {"atom": "H247", "bonds_angstrom": {"S246": 1.337}}, {"atom": "H248", "bonds_angstrom": {"O176": 0.963}}, {"atom": "Si147", "bonds_angstrom": {"O66": 1.636, "O135": 1.638, "O223": 1.673, "S246": 2.161}, "bond_angles_degrees": [91.3, 96.1, 99.4, 102.1, 130.8, 144.6]}, {"atom": "O176", "bonds_angstrom": {"H248": 0.963, "Ga11": 1.945, "In30": 2.195}, "bond_angles_degrees": [97.5, 108.3, 147.3]}]}, "near_atoms_in_HSE06_angstrom": {"start": {"H248": [-3.93, 1.05, 1.88], "O176": [0.53, -1.2, -1.37], "S246": [-2.67, 1.31, 2.25], "Si147": [-0.92, -1.28, -0.56], "O135": [-0.63, -1.3, 1.02], "H247": [-2.45, 2.04, 1.15], "O241": [0.09, 2.35, 0.07], "O66": [-1.84, -0.04, -1.08], "O194": [2.67, 0.9, -0.03], "O65": [0.7, 1.57, -2.39], "Ga1": [1.72, 2.29, -0.95], "O107": [2.31, -1.55, 1.07], "In30": [1.94, -2.66, -0.54], "Ga11": [0.73, -0.19, -3.13], "Si149": [2.99, -0.14, 1.19], "Si169": [0.11, 2.92, 1.6], "O137": [0.26, 1.75, 2.69], "O223": [-1.6, -2.72, -1.01], "O178": [-0.56, -1.35, -3.88], "O212": [-2.7, 3.24, -0.71], "Zn41": [-1.68, -2.64, -2.93], "O233": [-1.18, 3.82, 1.94], "O123": [3.57, -2.25, -1.87], "O116": [-4.09, -1.43, 1.81], "O61": [2.24, -0.79, -4.02], "O105": [4.64, -0.27, 1.01], "O63": [-4.66, 1.5, -0.83], "O243": [-4.76, -1.4, -0.74], "Si165": [-4.26, 3.0, -0.41], "O97": [-3.73, -0.26, 4.11], "Si174": [-5.31, -1.51, 0.78], "O177": [-4.87, 3.16, 1.1]}, "top, those over 0.1 Å from the start": {"H248": [0.0, 0.0, 0.0], "O176": [0.37, -0.89, -0.99], "S246": [-1.32, 0.29, 1.09], "Si147": [-1.2, -1.32, -0.41], "O135": [-0.5, -2.07, 0.99], "H247": [-1.95, 1.34, 0.53], "O241": [0.2, 2.43, 0.15], "O66": [-2.0, -0.25, -1.48], "O107": [2.38, -1.57, 1.16], "In30": [1.71, -2.6, -0.39], "Ga11": [0.71, -0.04, -3.22], "Si169": [0.2, 2.89, 1.7], "O137": [0.46, 1.77, 2.82], "O223": [-1.73, -2.77, -1.03], "O212": [-2.64, 3.06, -0.7], "Zn41": [-1.75, -2.51, -2.94], "O233": [-1.18, 3.62, 2.09], "O123": [3.36, -2.2, -1.81], "O116": [-3.94, -1.38, 1.71], "O61": [2.24, -0.64, -4.04], "O63": [-4.67, 1.42, -0.76], "Si165": [-4.19, 2.89, -0.3], "O97": [-3.42, -0.02, 3.84], "O177": [-4.57, 3.06, 1.28]}, "end, those over 0.1 Å from the start": {"H248": [1.12, -0.4, -0.85], "O176": [1.11, -1.04, -1.57], "S246": [-2.4, 0.42, 1.28], "Si147": [-1.62, -1.08, -0.05], "O135": [-0.41, -1.43, 1.0], "H247": [-3.58, 0.7, 0.7], "O66": [-1.62, -0.15, -1.39], "O65": [0.74, 1.67, -2.44], "In30": [2.11, -2.68, -0.52], "Ga11": [0.86, -0.08, -3.25], "Si169": [0.02, 2.75, 1.62], "O137": [0.25, 1.54, 2.65], "O223": [-1.91, -2.57, -0.75], "O178": [-0.45, -1.3, -3.86], "Zn41": [-1.58, -2.33, -2.69], "O233": [-1.29, 3.57, 2.06], "O123": [3.72, -2.26, -1.9], "O116": [-4.23, -1.65, 1.87], "O61": [2.35, -0.69, -4.18], "O97": [-3.63, -0.17, 3.97], "O177": [-4.7, 3.14, 1.18]}}, "other_routes_in_r²SCAN": ["Its top lies 1.40 eV under the given one's, and in it Si147–O176 doesn't change as named and Si147–S246 doesn't change as named."], "run_times": ["r²SCAN relaxation in our DFT code (245 atoms): 102 s on 16 vCPUs (AMD EPYC).", "r²SCAN single point with a search for lower states in our DFT code, 4 runs (245 to 248 atoms): 126 to 279 s each on 16 vCPUs (AMD EPYC, Intel Xeon).", "sketches of the reaction's routes from a model of springs: 3 s on 2 vCPUs (AMD EPYC).", "searches for saddles and their ends with a learned potential, and not DFT (248 atoms): 33 s on one shared H100.", "r²SCAN single point in our DFT code, 2 runs (248 atoms): 90 to 112 s each on 16 vCPUs (Intel Xeon).", "r²SCAN relaxation of a reaction's end in our DFT code, 4 runs (248 atoms): 133 to 337 s each on 16 vCPUs (AMD EPYC, Intel Xeon).", "r²SCAN elastic band in our DFT code, 2 runs (248 atoms): 1,243 to 4,772 s each on 16 vCPUs (AMD EPYC, Intel Xeon).", "HSE06 relaxation in our DFT code (245 atoms): 22 s on one H200.", "HSE06 single point with a search for lower states in our DFT code, 4 runs (245 to 248 atoms): 35 to 46 s each on one H200.", "HSE06 relaxation of a reaction's end in our DFT code, 2 runs (248 atoms): 20 to 25 s each on one H200.", "HSE06 elastic band in our DFT code (248 atoms): 146 s on one H200.", "HISS single point with a search for lower states in our DFT code, 4 runs (245 to 248 atoms): 53 to 61 s each on one H200.", "RPBE single point with a search for lower states in our DFT code, 4 runs (245 to 248 atoms): 85 to 176 s each on 16 vCPUs (AMD EPYC, Intel Xeon).", "r²SCAN+rVV10 single point with a search for lower states in our DFT code, 4 runs (245 to 248 atoms): 108 to 127 s each on 16 vCPUs (AMD EPYC).", "r²SCAN displacements of hydrogen in our DFT code, 3 runs (248 atoms): 211 to 361 s each on 16 vCPUs (Intel Xeon)."]}